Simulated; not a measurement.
{"formula": "Al4C2SeS", "space_group": "I-4", "property": "self-trapping of a carrier as a small polaron", "of": {"carrier": "electron"}, "method": {"name": "r²SCAN supercell at one k-point, searched from several distortions in PBEsol, with the carrier's self-interaction avoided by taking its energy from an orbital of the distorted, neutral cell and its forces from a run with a twentieth of it", "program": "VASP 6.6.1, with our DFT code for the permittivities", "known_error": "In 34 cases in oxides and halides, of which only three were free holes, it agreed with measurement on whether a carrier traps itself."}, "notes": ["A starting distortion around a single atom was calculated for Al, and for no other element.", "Only a few of the crystal's bonds and sites were distorted, so a trap elsewhere isn't ruled out.", "The remaining notes are on the crystal's structure and ground state.", "The gap in r²SCAN is typically 20 to 30% too narrow, by our tests."], "values": {"trapping_energy_eV": 0.0}, "structure": {"cell": {"a": 5.099, "c": 9.741}, "sites": [["Al", "8g", 0.1685, 0.2448, 0.1273], ["C", "2a", 0, 0, 0], ["C", "2c", 0, 0.5, 0.25], ["Se", "2b", 0, 0, 0.5], ["S", "2d", 0, 0.5, 0.75]], "relaxed_in": "r²SCAN", "starting_structure": "a calculated one from the Open Quantum Materials Database"}, "ground_state": {"method": "r²SCAN", "program": "our DFT code", "energy_above_hull_meV_per_atom": 8, "magnetic_order": "none"}, "notes_on_the_results": {"notes": ["The supercell has 64 atoms, and its images lie 10.2 Å apart. In that cell, at one mean-value k-point, away from Γ, VASP relaxed two starting distortions with PBEsol, in which none bound the electron, and then the likeliest of them with r²SCAN. In r²SCAN, at that k-point, the undistorted cell's lowest empty orbital is 61% on Al, 15% on Se, 12% on C and 11% on S, counting only what lies within spheres about the atoms, which would miss much of it if it is s-like.", "No self-trapped electron was found. From the likeliest starting structure it spread too far to count as localised in both functionals, even when the forces that it exerts on the atoms were artificially increased. So the trapping energy is given as 0. A large polaron, wider than the cell, isn't ruled out."]}, "run_times": {"this_property": ["Our DFT code, r²SCAN single point (8 atoms, 75 k-points): 5 s on 4 vCPUs (AMD EPYC).", "Our DFT code, r²SCAN DFPT Γ-point phonons, permittivity and Born charges with their ground state (8 atoms, 128 k-points, further k-points of its own for the field's response): 23 s on 16 vCPUs (AMD EPYC)."]}}